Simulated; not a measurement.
{"formula": "RhSb3", "space_group": "Im-3", "property": "relaxed structure and ground state", "method": {"name": "HSEsol", "program": "dft", "in_general": "The crystal is relaxed with density functional theory in a plane-wave PAW code, using HSEsol, a hybrid of PBEsol with a quarter of exact exchange at short range, with spin. DFT starts from a learned potential's guess (PET-MAD or PET-OMat) where that lies near the starting structure, and from the starting structure too where the guess goes far. A few collinear magnetic orders are tried wherever a moment survives, and the relaxation keeps the starting symmetry unless such an order lowers it. All this is at 0 K, for perfectly ordered crystals, without zero-point energy, spin–orbit coupling, a Hubbard U or long-range dispersion forces. Here r²SCAN relaxes each crystal first and searches its magnetic orders. HSEsol then relaxes it again on a coarser k-mesh, and its energy is corrected to the usual mesh by the change that r²SCAN shows between the two. In HSE06, where we tested it, that leaves an error of about 2 meV per atom in an insulator, and up to 20 in a metal. Where both functionals give a crystal no moments and a gap of over 0.15 eV, and r²SCAN shows that the coarser mesh displaces its structure, that is corrected in the same way.", "caveats": ["HSEsol keeps HSE06's screening length, which HSE06's authors chose partly by its agreement with 13 solids' measured band gaps, and this crystal may have been among them."]}, "structure": {"cell": {"a": 9.179}, "sites": [["Rh", "8c", 0.25, 0.25, 0.25], ["Sb", "24g", 0, 0.1545, 0.34]], "relaxed_in": "HSEsol", "starting_structure": "a measured one from the Crystallography Open Database", "before_relaxation": {"space_group": "Im-3", "cell": {"a": 9.232}, "sites": [["Rh", "8c", 0.25, 0.25, 0.25], ["Sb", "24g", 0, 0.1517, 0.342]]}}, "values": {"volume_Å3_per_atom": 24.17, "density_g_per_cm3": 8.04, "formation_energy_eV_per_atom": -0.584, "band_gap_eV": 0.25, "least_direct_gap_eV": 0.27, "magnetic_order": "none"}, "measured": ["Measured at an unlisted temperature: a = 9.232 Å (Acta Chemica Scandinavica A 28, 99, 1974; COD 9015265). The relaxed volume is 1.7% smaller. In the measured cell, the relaxed fractional coordinates put every atom within 0.04 Å of its measured place."], "notes_on_the_results": {"notes": ["Relaxed RhSb₃: space group Im-3, 16 atoms in the primitive cell, 24.17 Å³ per atom, 8.04 g/cm³", "Neighbours: Rh has 6 Sb at 2.59 Å [octahedron, angles 85 to 95°]. Sb has 2 Rh at 2.59 Å and 2 Sb at 2.84 and 2.94 Å.", "Formation energy: −0.584 eV per atom, from fcc Rh (space group Fm-3m) and rhombohedral Sb (space group R-3m).", "Magnetism: no moments. No lower state with moments came from a search in r²SCAN, or from a start with high spins in HSEsol.", "r²SCAN had relaxed the crystal to 25.23 Å³ per atom.", "Band gap (HSEsol): 0.25 eV, indirect, from Γ to a point near k = (0.32, 0.16, 0). At their nearest, the two edges' k-points lie 0.24 Å⁻¹ apart. The least direct gap is 0.27 eV, at Γ. Here k is in the reciprocal axes of the conventional cell. On this structure r²SCAN has no gap."]}, "run_times": {"this_calculation": ["r²SCAN single point, 6 runs (16 atoms): from 8 s (5×5×5 k-mesh, light settings) to 24 s (256 k-points) on 4 vCPUs (AMD EPYC), summing to 78 s.", "r²SCAN relaxation (16 atoms, 5×5×5 k-mesh, 5 steps): 9 s on 16 vCPUs (Intel Xeon).", "HSEsol single point, 3 runs (16 atoms, 3×3×3 k-mesh): from 38 s to 2.2 min (spin-polarised) on 16 vCPUs, summing to 4.2 min.", "HSEsol relaxation (16 atoms, 3×3×3 k-mesh, 6 steps): 2.7 min on 16 vCPUs (AMD EPYC).", "r²SCAN single point with band energies, 3 runs (16 atoms, 5×5×5 k-mesh): from 9 s (bands at 43 k-points) to 13 s (bands at 133 k-points) on 16 vCPUs (AMD EPYC), summing to 33 s.", "r²SCAN single point with band energies (16 atoms, 5×5×5 k-mesh, bands at 19 k-points): 18 s on 4 vCPUs (AMD EPYC).", "HSEsol single point with band energies, 3 runs (16 atoms, 4×4×4 k-mesh, bands at 2 k-points): 75 s to 3.9 min each on 16 vCPUs, summing to 7.5 min.", "Together these used 4.1 vCPU-hours."]}}